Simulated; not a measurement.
{"series": "On HfF₄(100), one Hf atom takes one tfac after another", "what_changes": "their number", "about": "These values are gathered from the members' own records, and the series may have further members that aren't given here. A pair of members is compared in the methods that have both. The methods disagree on it if two put it in opposite orders, each by more than any stated margin, and it's otherwise too close to tell if one is within that margin. Signs are counted likewise. A percentage is null where the mean size is within the margin. Agreement between methods doesn't show that they're right.", "quantities": [{"quantity": "the energy to take up the last ligand from its acid, in eV", "methods_and_checks": ["A model of a step in thermal atomic layer etching. Materials and reagents are varied systematically, so this pair needn't be a known or workable etch. Each value is the energy of its equation's right side less the left, so a large positive one is a very unfavourable step. What isn't in square brackets is a gas. Each gas is the one written molecule, though some would condense or form dimers, as those of Al and Ga do strongly. Plane-wave PAW DFT, with no zero-point terms. Learned potentials proposed the structures, r²SCAN+rVV10 converged them, and any other method is a single point on those. RPBE has no dispersion term, so can put a state that dispersion binds, as it does a large adsorbed molecule, far too high. This sort missed our check against the temperatures at which chlorosilanes and TiCl₄ begin to etch fluoride powders, which tests only an order. Over 17 cases, the energy of an atom's whole removal from one flat face in r²SCAN+rVV10 put 28 of 38 like pairs (74%) in the measured order, where the mark was 75% and chance gives 50%. Those cases rest on seven slabs, and no other ligand or sort of surface was tested. With two or more ligands on the atom, one search alone can miss a far lower form. "], "members": [{"member": "1", "note": "[surface] + Htfac → [Hf with 1 tfac] + HF. tfac is trifluoroacetylacetonate.", "r²SCAN+rVV10": -1.0, "HSE06-D3(BJ)": -0.91, "rev-vdW-DF2": -0.7, "RPBE": 0.32, "ωB97M-V": -1.1}, {"member": "2", "note": "[Hf with 1 tfac] + Htfac → [Hf with 2 tfac] + HF. tfac is trifluoroacetylacetonate.", "r²SCAN+rVV10": -0.36, "HSE06-D3(BJ)": -0.27, "rev-vdW-DF2": -0.05}, {"member": "3", "note": "[Hf with 2 tfac] + Htfac → [Hf with 3 tfac] + HF. tfac is trifluoroacetylacetonate. By a learned potential, the surface with 3 tfac on its Hf atom and 3 F fewer is metastable by about 0.5 eV. Its own record lists a doubt.", "r²SCAN+rVV10": 0.19, "HSE06-D3(BJ)": 0.42, "rev-vdW-DF2": 0.49, "RPBE": 2.03, "ωB97M-V": 0.07}, {"member": "4", "note": "[Hf with 3 tfac] + Htfac → [Hf with 4 tfac] + HF. With 4 tfac, the Hf atom has moved 2.8 Å from its site, and is already partly removed. tfac is trifluoroacetylacetonate. By a learned potential, the surface with 4 tfac on its Hf atom and 4 F fewer is metastable by about 0.9 eV. Its own record lists a doubt.", "r²SCAN+rVV10": 0.79, "HSE06-D3(BJ)": 0.96, "rev-vdW-DF2": 0.72, "RPBE": 1.84, "ωB97M-V": 0.53}]}, {"quantity": "the energy for the atom to leave with its ligands, in eV", "methods_and_checks": ["A model of a step in thermal atomic layer etching. Materials and reagents are varied systematically, so this pair needn't be a known or workable etch. Each value is the energy of its equation's right side less the left, so a large positive one is a very unfavourable step. What isn't in square brackets is a gas. Each gas is the one written molecule, though some would condense or form dimers, as those of Al and Ga do strongly. Plane-wave PAW DFT, with no zero-point terms. Learned potentials proposed the structures, r²SCAN+rVV10 converged them, and any other method is a single point on those. RPBE has no dispersion term, so can put a state that dispersion binds, as it does a large adsorbed molecule, far too high. This sort missed our check against the temperatures at which chlorosilanes and TiCl₄ begin to etch fluoride powders, which tests only an order. Over 17 cases, the energy of an atom's whole removal from one flat face in r²SCAN+rVV10 put 28 of 38 like pairs (74%) in the measured order, where the mark was 75% and chance gives 50%. Those cases rest on seven slabs, and no other ligand or sort of surface was tested. With two or more ligands on the atom, one search alone can miss a far lower form. "], "members": [{"member": "1", "note": "[Hf with 1 tfac] → [vacancy] + HfF₃(tfac).", "r²SCAN+rVV10": 4.47, "HSE06-D3(BJ)": 3.96, "rev-vdW-DF2": 3.33, "RPBE": 0.65, "ωB97M-V": 4.51}, {"member": "2", "note": "[Hf with 2 tfac] → [vacancy] + HfF₂(tfac)₂.", "r²SCAN+rVV10": 4.46, "HSE06-D3(BJ)": 3.91, "rev-vdW-DF2": 3.13, "ωB97M-V": 4.55}, {"member": "3", "note": "[Hf with 3 tfac] → [vacancy] + HfF(tfac)₃. By a learned potential, the surface with 3 tfac on its Hf atom and 3 F fewer is metastable by about 0.5 eV. Its own record lists a doubt.", "r²SCAN+rVV10": 4.34, "HSE06-D3(BJ)": 3.61, "rev-vdW-DF2": 2.82, "RPBE": -1.9, "ωB97M-V": 4.46}, {"member": "4", "note": "[Hf with 4 tfac] → [vacancy] + Hf(tfac)₄. With 4 tfac, the Hf atom has moved 2.8 Å from its site, and is already partly removed. By a learned potential, the surface with 4 tfac on its Hf atom and 4 F fewer is metastable by about 0.9 eV. Its own record lists a doubt.", "r²SCAN+rVV10": 3.68, "HSE06-D3(BJ)": 2.81, "rev-vdW-DF2": 2.31, "RPBE": -2.99, "ωB97M-V": 3.91}]}, {"quantity": "the energy of the whole removal from this site, in eV", "methods_and_checks": ["A model of a step in thermal atomic layer etching. Materials and reagents are varied systematically, so this pair needn't be a known or workable etch. Each value is the energy of its equation's right side less the left, so a large positive one is a very unfavourable step. What isn't in square brackets is a gas. Each gas is the one written molecule, though some would condense or form dimers, as those of Al and Ga do strongly. Plane-wave PAW DFT, with no zero-point terms. Learned potentials proposed the structures, r²SCAN+rVV10 converged them, and any other method is a single point on those. RPBE has no dispersion term, so can put a state that dispersion binds, as it does a large adsorbed molecule, far too high. This sort missed our check against the temperatures at which chlorosilanes and TiCl₄ begin to etch fluoride powders, which tests only an order. Over 17 cases, the energy of an atom's whole removal from one flat face in r²SCAN+rVV10 put 28 of 38 like pairs (74%) in the measured order, where the mark was 75% and chance gives 50%. Those cases rest on seven slabs, and no other ligand or sort of surface was tested. With two or more ligands on the atom, one search alone can miss a far lower form. "], "members": [{"member": "1", "note": "[surface] + Htfac → [vacancy] + HfF₃(tfac) + HF.", "r²SCAN+rVV10": 3.46, "HSE06-D3(BJ)": 3.05, "rev-vdW-DF2": 2.63, "RPBE": 0.97, "ωB97M-V": 3.42}, {"member": "2", "note": "[surface] + 2 Htfac → [vacancy] + HfF₂(tfac)₂ + 2 HF.", "r²SCAN+rVV10": 3.1, "HSE06-D3(BJ)": 2.74, "rev-vdW-DF2": 2.38, "RPBE": 1.12, "ωB97M-V": 2.97}, {"member": "3", "note": "[surface] + 3 Htfac → [vacancy] + HfF(tfac)₃ + 3 HF. Its own record lists a doubt.", "r²SCAN+rVV10": 3.17, "HSE06-D3(BJ)": 2.85, "rev-vdW-DF2": 2.56, "RPBE": 1.73, "ωB97M-V": 2.95}, {"member": "4", "note": "[surface] + 4 Htfac → [vacancy] + Hf(tfac)₄ + 4 HF. Its own record lists a doubt.", "r²SCAN+rVV10": 3.3, "HSE06-D3(BJ)": 3.01, "rev-vdW-DF2": 2.77, "RPBE": 2.48, "ωB97M-V": 2.93}], "agreement": {"margin": 0.03, "all methods but RPBE": {"on_each_member's_sign": {"agree": 4, "disagree": 0}, "on_each_pair's_order": {"agree": 2, "disagree": 2, "too_close_to_tell": 2}}, "all methods": {"on_each_member's_sign": {"agree": 4, "disagree": 0}, "on_each_pair's_order": {"agree": 0, "disagree": 4, "too_close_to_tell": 2}}, "HSE06-D3(BJ) against r²SCAN+rVV10": {"on_each_member's_sign": {"agree": 4, "disagree": 0}, "on_each_pair's_order": {"agree": 6, "disagree": 0}, "mean_difference": -0.345, "mean_absolute_difference_as_percent_of_the_mean_size": 10.6, "mean_absolute_difference_in_changes_between_members_as_percent_of_their_mean_size": 33.1}, "rev-vdW-DF2 against r²SCAN+rVV10": {"on_each_member's_sign": {"agree": 4, "disagree": 0}, "on_each_pair's_order": {"agree": 5, "disagree": 1}, "mean_difference": -0.672, "mean_absolute_difference_as_percent_of_the_mean_size": 20.6, "mean_absolute_difference_in_changes_between_members_as_percent_of_their_mean_size": 83.5}, "ωB97M-V against r²SCAN+rVV10": {"on_each_member's_sign": {"agree": 4, "disagree": 0}, "on_each_pair's_order": {"agree": 3, "disagree": 1, "too_close_to_tell": 2}, "mean_difference": -0.19, "mean_absolute_difference_as_percent_of_the_mean_size": 5.8, "mean_absolute_difference_in_changes_between_members_as_percent_of_their_mean_size": 89.3}, "RPBE against r²SCAN+rVV10": {"on_each_member's_sign": {"agree": 4, "disagree": 0}, "on_each_pair's_order": {"agree": 3, "disagree": 3}, "mean_difference": -1.68, "mean_absolute_difference_as_percent_of_the_mean_size": 51.7, "mean_absolute_difference_in_changes_between_members_as_percent_of_their_mean_size": 458.7}}}, {"quantity": "the energy of the whole removal from the bulk crystal, in eV", "methods_and_checks": ["A model of a step in thermal atomic layer etching. Materials and reagents are varied systematically, so this pair needn't be a known or workable etch. Each value is the energy of its equation's right side less the left, so a large positive one is a very unfavourable step. What isn't in square brackets is a gas. Each gas is the one written molecule, though some would condense or form dimers, as those of Al and Ga do strongly. Plane-wave PAW DFT, with no zero-point terms. Learned potentials proposed the structures, r²SCAN+rVV10 converged them, and any other method is a single point on those. RPBE has no dispersion term, so can put a state that dispersion binds, as it does a large adsorbed molecule, far too high. This sort missed our check against the temperatures at which chlorosilanes and TiCl₄ begin to etch fluoride powders, which tests only an order. Over 17 cases, the energy of an atom's whole removal from one flat face in r²SCAN+rVV10 put 28 of 38 like pairs (74%) in the measured order, where the mark was 75% and chance gives 50%. Those cases rest on seven slabs, and no other ligand or sort of surface was tested. With two or more ligands on the atom, one search alone can miss a far lower form. "], "members": [{"member": "1", "note": "[Hf's share of the crystal] + Htfac → HfF₃(tfac) + HF.", "r²SCAN+rVV10": 2.54, "HSE06-D3(BJ)": 2.2, "rev-vdW-DF2": 1.92, "RPBE": 0.65, "ωB97M-V": 2.5}, {"member": "2", "note": "[Hf's share of the crystal] + 2 Htfac → HfF₂(tfac)₂ + 2 HF.", "r²SCAN+rVV10": 2.18, "HSE06-D3(BJ)": 1.9, "rev-vdW-DF2": 1.67, "RPBE": 0.8, "ωB97M-V": 2.05}, {"member": "3", "note": "[Hf's share of the crystal] + 3 Htfac → HfF(tfac)₃ + 3 HF. Its own record lists a doubt.", "r²SCAN+rVV10": 2.25, "HSE06-D3(BJ)": 2.01, "rev-vdW-DF2": 1.85, "RPBE": 1.41, "ωB97M-V": 2.04}, {"member": "4", "note": "[Hf's share of the crystal] + 4 Htfac → Hf(tfac)₄ + 4 HF. Its own record lists a doubt.", "r²SCAN+rVV10": 2.38, "HSE06-D3(BJ)": 2.17, "rev-vdW-DF2": 2.05, "RPBE": 2.16, "ωB97M-V": 2.02}], "agreement": {"margin": 0.03, "all methods but RPBE": {"on_each_member's_sign": {"agree": 4, "disagree": 0}, "on_each_pair's_order": {"agree": 2, "disagree": 1, "too_close_to_tell": 3}}, "all methods": {"on_each_member's_sign": {"agree": 4, "disagree": 0}, "on_each_pair's_order": {"agree": 0, "disagree": 3, "too_close_to_tell": 3}}, "HSE06-D3(BJ) against r²SCAN+rVV10": {"on_each_member's_sign": {"agree": 4, "disagree": 0}, "on_each_pair's_order": {"agree": 5, "disagree": 0, "too_close_to_tell": 1}, "mean_difference": -0.268, "mean_absolute_difference_as_percent_of_the_mean_size": 11.4, "mean_absolute_difference_in_changes_between_members_as_percent_of_their_mean_size": 35.5}, "rev-vdW-DF2 against r²SCAN+rVV10": {"on_each_member's_sign": {"agree": 4, "disagree": 0}, "on_each_pair's_order": {"agree": 5, "disagree": 1}, "mean_difference": -0.465, "mean_absolute_difference_as_percent_of_the_mean_size": 19.9, "mean_absolute_difference_in_changes_between_members_as_percent_of_their_mean_size": 81.0}, "ωB97M-V against r²SCAN+rVV10": {"on_each_member's_sign": {"agree": 4, "disagree": 0}, "on_each_pair's_order": {"agree": 3, "disagree": 0, "too_close_to_tell": 3}, "mean_difference": -0.185, "mean_absolute_difference_as_percent_of_the_mean_size": 7.9, "mean_absolute_difference_in_changes_between_members_as_percent_of_their_mean_size": 86.0}, "RPBE against r²SCAN+rVV10": {"on_each_member's_sign": {"agree": 4, "disagree": 0}, "on_each_pair's_order": {"agree": 3, "disagree": 3}, "mean_difference": -1.08, "mean_absolute_difference_as_percent_of_the_mean_size": 46.3, "mean_absolute_difference_in_changes_between_members_as_percent_of_their_mean_size": 458.7}}}]}